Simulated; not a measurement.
{"formula": "CdCrPuO6", "space_group": "P-31c", "property": "a calculation that gave no result", "of": {"calculation": "a fit to the energies of spin orders", "settings": {"transition": "Curie"}}, "method": {"name": "a fit to the energies of spin orders, for the crystal as relaxed in r²SCAN+U (U = 1 eV on Cr and 1 eV on Pu)", "program": "The DFT code for the ground state"}, "notes": ["The remaining notes are on the crystal's structure and ground state.", "In our tests on oxides, the gap in r²SCAN with a U missed measured ones by 0.5 eV on average, and was about as often too wide as too narrow.", "r²SCAN+U can choose the wrong magnetic order, or give one to a crystal that really has none."], "caution": "The crystal's structure or ground state is in some doubt; see the notes after the results.", "structure": {"cell": {"a": 5.24, "c": 9.589}, "sites": [["Cd", "2b", 0, 0, 0], ["Cr", "2c", "1/3", "2/3", 0.25], ["Pu", "2d", "2/3", "1/3", 0.25], ["O", "12i", 0.0071, 0.3617, 0.1394]], "relaxed_in": "r²SCAN+U (U = 1 eV on Cr and 1 eV on Pu)", "starting_structure": "a calculated one from the Alexandria database"}, "ground_state": {"method": "r²SCAN+U", "program": "dft", "energy_above_hull_meV_per_atom": 218, "magnetic_order": "ferromagnetic"}, "notes_on_the_results": {"notes": ["The calculation in r²SCAN+U (U = 1 eV on Cr and 1 eV on Pu) gave no ordering temperature. The couplings were to be fitted to the energies of collinear orders. 12 runs were made, in cells of up to 36 atoms, of which 7 are left out, for moments that changed their sizes or directions. The k-meshes have 54 to 108 points. That leaves too few to fix the couplings, so there are no values. Spins that turn over or change size with their order don't follow a Heisenberg model.", "The remaining notes are on the crystal's structure and ground state.", "The ground state's moments on plutonium are the spins alone, without the orbital moments that spin–orbit coupling brings. The real moments on plutonium, and their order, may be quite different, or they may vanish."]}, "run_times": {"this_calculation": ["r²SCAN+U single point, 5 runs (18 atoms, 108 k-points, spin-polarised): 70 s to 2.2 min each on 4 vCPUs (Intel Xeon), summing to 8.5 min.", "r²SCAN+U single point, 7 runs (36 atoms, 54 k-points, spin-polarised): 33 s to 3.8 min each on 16 vCPUs, summing to 9.0 min.", "Together these used 3.0 vCPU-hours."]}}